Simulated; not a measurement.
{"formula": "Ho3Co2Ge3", "space_group": "Cmcm", "property": "orbital make-up of the electronic states", "method": {"name": "r²SCAN, with Löwdin's projections of the states", "program": "our DFT code", "known_error": "In our tests on 61 crystals, our DFT code and VASP agreed within 0.05 eV on a centre and 1 point on a share nine times in ten, but another choice of orbitals often changes a share by 10 to 60% of itself, and typically moves a centre by 0.1 eV, or by 0.3 for an early metal's d and 0.7 for a metal's p."}, "notes": ["Our DFT code projects the states on free atoms' orbitals, made orthogonal by Löwdin's method, and our own script averages over energy, so counts and shares are approximate.", "A shell's centre is the mean energy of the middle 80% of its filled states, over all its element's atoms, and its marks are the means around their 10% and 90% points. Its count includes its share of the bonds, so a formally empty shell has one too.", "Energies are from the Fermi level, and states are counted down to −12 eV, or −17 for Ho 5d, Ge 4s and Ge 4p. A shell may have gaps between its marks, so its centre is a mean and needn't be a level. Weight in a distant band can pull a mark far out, and the centre too.", "Densities of states are of both spins, and are converged to about 5%, except beside narrow peaks and in dips. Those at the Fermi level are averaged over about 0.1 eV, so beside a steep edge they take in its tail.", "The rest of the states lies in shells that aren't named, such as most elements' outer s, or in no orbital, as between the atoms. Most metals' empty p shells aren't projected on, so their neighbours' counts and shares take in part of that weight.", "The d shell of Ho is wide enough to take in part of the neighbours' states, so its weight in the filled states and at the Fermi level can be too high.", "The remaining notes are on the crystal's structure and ground state.", "Ho is calculated as trivalent, with its 4f electrons held in the core, so their moment and levels are left out. Its PAW file is pslibrary's, regenerated with an added f projector that was set by agreement with VASP.", "r²SCAN can give a metal moments that are too large, or that the real one lacks, and can choose the wrong order."], "values": {"filled_shells": {"Ho 5d": {"electrons_per_atom": 2.2, "centre_eV": -2.47, "lower_mark_eV": -7.5, "upper_mark_eV": -0.5}, "Co 3d": {"electrons_per_atom": 7.9, "centre_eV": -1.93, "lower_mark_eV": -3.4, "upper_mark_eV": -0.7}, "Ge 4s": {"electrons_per_atom": 1.3, "centre_eV": -8.92, "lower_mark_eV": -10.4, "upper_mark_eV": -5.6}, "Ge 4p": {"electrons_per_atom": 3.1, "centre_eV": -2.85, "lower_mark_eV": -5.1, "upper_mark_eV": -0.9}}, "states_at_the_fermi_level_per_eV_per_atom": 0.32, "mean_states_per_eV_per_atom_in_ranges_from_the_fermi_level": {"−1.5 to 0 eV": 0.9, "−0.3 to 0 eV": 0.33, "0 to 0.3 eV": 0.28, "0 to 1.5 eV": 0.56}, "shares_at_the_fermi_level_percent": {"Co 3d": 40, "Ho 5d": 35, "Ge 4p": 19, "Ge 4s": 1, "the rest": 5}, "states_at_the_fermi_level_per_eV_per_atom_of_its_element": {"Ho 5d": 0.3, "Co 3d": 0.52, "Ge 4s": 0.011, "Ge 4p": 0.16}}, "structure": {"cell": {"a": 4.17, "b": 10.366, "c": 13.812}, "sites": [["Ho", "4c", 0, 0.1371, 0.25], ["Ho", "8f", 0, 0.4156, 0.1097], ["Co", "8f", 0, 0.2904, 0.5871], ["Ge", "4c", 0, 0.8343, 0.25], ["Ge", "8f", 0, 0.1207, 0.0412]], "relaxed_in": "r²SCAN", "starting_structure": "a calculated one from the Open Quantum Materials Database"}, "ground_state": {"method": "r²SCAN", "program": "our DFT code", "energy_above_hull_meV_per_atom": 0, "magnetic_order_without_4f_moments": "antiferromagnetic"}, "notes_on_the_results": {"notes": ["Within 1.5 eV of the Fermi level the density of states, per eV and atom and averaged over about 0.1 eV, is highest (1.68) at −0.85 eV. It stays above half of that from −1.18 to −0.48 eV. Within 1.5 eV of the Fermi level it is lowest (0.27) at +0.20 eV."]}, "run_times": {"this_property": ["Our DFT code, r²SCAN single point with density of states (32 atoms, 108 k-points, 560-point k-mesh for the density of states, spin-polarised): 12 min on 16 vCPUs (AMD EPYC)."]}}